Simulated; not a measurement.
{"film": "amorphous In–Zn oxide (In:Zn = 1:2)", "defect": "an oxygen vacancy", "method": "Plane-wave PAW DFT in VASP 6.6.1, with the potentials In_d, Ga_d_GW, Zn, O and H, at 450 eV, in a periodic amorphous cell of about 72 metal atoms, made self-consistent at the one k-point (¼, ¼, ¼). Each run begins with a rough one in PBEsol, which in a charged cell gives a BRMIX warning, as it starts from neutral atoms. Every run is a single point at a structure that r²SCAN relaxed in our DFT code, in a cell that a learned potential had quenched. A defect's structure is a minimum from a search about one site. It needn't be the lowest there, nor its charge the stable one. The cell has one defect for about 100 O, and a uniform background cancels any charge. Its O are matched to the perfect film's by the least movement, which also names any vacant site, and a distance from the defect is from the nearest of that site and its H. The O K edge is the absorption of X-rays by one O's 1s electron, in the dipole approximation, as the mean of three polarisations. The cell is made self-consistent, without spin, with a whole 1s electron or half of one taken from that O and from the cell, in the meta-GGA r²SCAN or LAK. With that density held, the empty levels are found at four special k-points. A line's energy is its level, plus the cost in total energy of the whole hole in the same functional, plus one constant for each method, which puts crystalline ZnO's highest peak at 537.6 eV, the median of seven published spectra, which span 1.1 eV. Lines are Gaussians, 1 eV wide at half height, and there are no vibrations or excitations of a second electron. Everything is for 528 to 548 eV. The edge is where the cross-section first reaches 0.25 Mb, the mean energy is weighted by it, and a peak is a maximum that stands out by 3% of the highest. An initial-state shift is the depth of r²SCAN's 1s level with no hole, less the mean in the perfect cell. For that, the levels of the half of the atoms that lie furthest from the defect are aligned with the perfect cell's. The O is the hydroxyl's, or at a vacancy the one within 4 Å whose level the vacancy changes most, up or down. It's compared with the O at the same site of the perfect film. A film's spectrum would be the mean over all its O. The initial-state shifts aren't corrected for the charged defect's periodic images or background. In, Ga and Zn count as bonded to O within 2.65, 2.35 and 2.5 Å, and to H within 2.45, 2.2 and 2.25, and H to O within 1.3.", "film's_making": "The film is modelled by 7 cubic, periodic and stoichiometric cells of 156 atoms, with no surface and no hydrogen of their own. A learned potential cooled each from a melt, at 10 K/ps from 1,900 to 700 K, at no pressure. 1 more of this film's cells was dropped for beginning to crystallise. r²SCAN relaxed the cells to zero pressure, though a cube keeps a shear stress of about 1 GPa, and aged them: it put a vacancy (neutral, and +2) or a proton at each O, or a hydride beside each metal atom, relaxed, undid that and relaxed again, and kept any form that was over 0.04 eV lower with no O–O or metal–metal bond. A wider search can still find lower ones. A sputtered or ALD film isn't made so, and its structure may differ.", "known_errors": "At three sites in r²SCAN with a whole hole, a 3×3×3 mesh in place of the four k-points changed the cross-section by 1% on average, and moved the edge and peaks by at most 0.1 eV, though a faint peak can come or go. No larger cell was tried, and no second code has repeated a spectrum.", "lab_check": "Six measured peaks of crystalline β-Ga₂O₃, In₂O₃ and Mg(OH)₂ were compared with our nearest ones. On the scale that we had fixed beforehand, from the highest peaks of ZnO and MgO, r²SCAN's with a whole hole were 1.0 eV off on average, or 30% of the peaks' spacing, which misses our bar of 15%. That matched different peaks of MgO, so after seeing the spectra we set the scale here on ZnO alone. On it the miss is 0.5 eV (15%) with a whole hole in either functional, which is no fresh test. Half a hole does as well on the oxides, but gives no separate first peak in the hydroxide. The heights weren't checked, and we found no measured spectrum of a film like these or of a defect.", "series": "O K edges: oxygen vacancies in amorphous In–Zn oxide (In:Zn = 1:2)", "cell": {"name": "cell 6, site 117", "atoms_with_no_defect": "In24 Zn48 O84", "side_Å": 12.61, "film's_density_g/cm³": 6.17}, "charge": "+2", "metals_about_the_vacant_site_in_the_perfect_film": "In2Zn2", "atoms_within_4_Å_of_the_defect_or_described_below,_by_their_numbers_in_this_cell,_xyz_in_Å": "the vacant site: 0.00 0.00 0.00; O 152: 0.32 -0.81 -1.30; Zn 64: 0.49 1.43 -1.51; Zn 53: -2.30 0.40 0.14; In 17: 1.06 0.84 1.96; O 84: 1.92 1.46 0.17; In 15: 0.60 -2.34 0.16; O 73: 1.51 -1.28 1.78; Zn 66: -1.32 -0.79 -2.35; O 98: -2.57 -1.26 -0.81; O 88: -0.22 2.54 1.76; O 110: -1.01 -2.55 1.57; O 82: -2.56 -0.32 1.86; O 89: -0.91 1.08 -2.86; O 72: -2.50 2.08 -0.63; In 18: 2.30 -0.93 -2.33; O 104: 0.01 3.28 -0.95; O 116: 2.07 1.24 -2.68; O 93: 2.35 -2.64 -1.11; In 13: -1.27 -1.13 3.32; O 153: -0.12 0.55 3.73; Zn 56: 1.45 3.48 0.38; In 16: -1.53 3.60 0.52", "about_this_form": ["A wider search in r²SCAN has since found a lower form at this site and charge.", "The film doesn't go back once this defect is undone, so its changes include a lasting rearrangement."], "O": "atom 116", "is": "the most changed O within 4 Å", "neighbours_(and_how_many_O_each_metal_has)": "Zn at 1.97 Å (4 O), Zn at 1.97 Å (5 O), In at 2.16 Å (5 O), In at 2.21 Å (5 O)", "from_the_defect_Å": 3.61, "in_the_perfect_film": "Zn at 1.98 Å (4 O), Zn at 2.10 Å (4 O), In at 2.11 Å (5 O), In at 2.15 Å (5 O)", "moved_from_there_Å": 0.32, "initial-state_shift_in_r²SCAN_eV": -0.15, "of_which_the_change_from_the_perfect_film_eV": -0.58, "absorption_in_the_perfect_film": {"cross-section_in_Mb_at_every_0.5_eV_from_528_eV": {"r²SCAN, whole hole": "0.00 0.00 0.00 0.00 0.00 0.01 0.05 0.15 0.33 0.56 0.81 0.94 0.92 1.00 1.04 0.94 0.80 0.68 0.68 0.72 0.72 0.72 0.63 0.52 0.49 0.47 0.39 0.33 0.32 0.32 0.33 0.33 0.33 0.32 0.34 0.35 0.37 0.37 0.36 0.36 0.37", "r²SCAN, half a hole": "0.00 0.00 0.00 0.00 0.01 0.04 0.10 0.22 0.37 0.56 0.76 0.88 1.01 1.09 1.06 1.04 0.96 0.88 0.90 0.89 0.91 0.92 0.82 0.73 0.67 0.57 0.46 0.41 0.41 0.41 0.41 0.40 0.39 0.39 0.39 0.41 0.42 0.40 0.40 0.41 0.41", "LAK, whole hole": "0.00 0.00 0.00 0.00 0.00 0.02 0.07 0.17 0.35 0.58 0.81 0.93 0.95 1.04 1.02 0.88 0.75 0.64 0.64 0.69 0.69 0.68 0.59 0.48 0.46 0.45 0.37 0.31 0.30 0.31 0.32 0.32 0.32 0.32 0.33 0.35 0.37 0.37 0.35 0.36 0.37"}, "peaks_in_eV_(and_Mb)": {"r²SCAN, whole hole": "534.8 (1.04), 537.7 (0.73)", "r²SCAN, half a hole": "534.5 (1.09), 538.3 (0.93)", "LAK, whole hole": "534.7 (1.05), 537.7 (0.70)"}, "edge_eV": {"r²SCAN, whole hole": 531.81, "r²SCAN, half a hole": 531.61, "LAK, whole hole": 531.75}, "mean_energy_eV": {"r²SCAN, whole hole": 538.28, "r²SCAN, half a hole": 538.42, "LAK, whole hole": 538.23}}, "absorption_with_the_defect": {"cross-section_in_Mb_at_every_0.5_eV_from_528_eV": {"r²SCAN, whole hole": "0.00 0.00 0.00 0.00 0.01 0.03 0.08 0.18 0.32 0.47 0.60 0.67 0.73 0.81 0.90 0.96 0.96 0.94 0.85 0.81 0.81 0.77 0.66 0.61 0.57 0.48 0.47 0.50 0.47 0.41 0.36 0.32 0.31 0.31 0.32 0.30 0.27 0.25 0.27 0.28 0.29", "r²SCAN, half a hole": "0.00 0.00 0.00 0.01 0.03 0.08 0.15 0.24 0.34 0.46 0.55 0.64 0.76 0.80 0.83 0.93 1.09 1.11 1.00 0.96 1.00 0.96 0.90 0.85 0.72 0.65 0.66 0.65 0.60 0.52 0.44 0.40 0.40 0.40 0.38 0.34 0.30 0.30 0.32 0.32 0.33", "LAK, whole hole": "0.00 0.00 0.00 0.00 0.01 0.04 0.09 0.19 0.31 0.45 0.60 0.70 0.78 0.84 0.90 0.93 0.90 0.89 0.80 0.77 0.78 0.73 0.62 0.58 0.55 0.45 0.45 0.48 0.46 0.41 0.34 0.31 0.30 0.31 0.31 0.29 0.27 0.25 0.27 0.28 0.28"}, "peaks_in_eV_(and_Mb)": {"r²SCAN, whole hole": "535.6 (0.97), 541.5 (0.50)", "r²SCAN, half a hole": "536.3 (1.13), 538.0 (1.00)", "LAK, whole hole": "535.4 (0.94), 541.6 (0.48)"}, "edge_eV": {"r²SCAN, whole hole": 531.77, "r²SCAN, half a hole": 531.56, "LAK, whole hole": 531.74}, "mean_energy_eV": {"r²SCAN, whole hole": 538.33, "r²SCAN, half a hole": 538.57, "LAK, whole hole": 538.28}}, "change_from_the_perfect_film_eV": {"edge": {"r²SCAN, whole hole": -0.04, "r²SCAN, half a hole": -0.05, "LAK, whole hole": -0.01}, "mean energy": {"r²SCAN, whole hole": 0.04, "r²SCAN, half a hole": 0.15, "LAK, whole hole": 0.05}}, "run_times": ["r²SCAN ground state, with core levels and field gradients, in VASP, 2 runs (155 to 156 atoms): 397 to 470 s each on 16 vCPUs (AMD EPYC, Intel Xeon).", "r²SCAN single point with a core hole, and its absorption at that density, in VASP, 2 runs (155 to 156 atoms): 1,746 to 1,791 s each on 16 vCPUs (AMD EPYC, Intel Xeon).", "r²SCAN single point with half a core hole, and its absorption at that density, in VASP, 2 runs (155 to 156 atoms): 1,321 to 1,441 s each on 16 vCPUs (AMD EPYC).", "LAK single point with a core hole, and its absorption at that density, in VASP, 2 runs (155 to 156 atoms): 1,842 to 1,887 s each on 16 vCPUs (AMD EPYC).", "LAK ground state, with core levels and field gradients, in VASP, 2 runs (155 to 156 atoms): 445 to 546 s each on 16 vCPUs (Intel Xeon)."]}